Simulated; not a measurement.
{"formula": "CuWO4", "space_group": "P-1", "property": "relaxed structure and ground state", "method": {"name": "r²SCAN", "program": "VASP 6.6.1", "in_general": "The crystal is relaxed with density functional theory in VASP, a plane-wave PAW code, using r²SCAN, a meta-GGA functional, with spin. DFT starts from a learned potential's guess (PET-MAD or PET-OMat) where that lies near the starting structure, and from the starting structure too where the guess goes far. A few collinear magnetic orders are tried wherever a moment survives, and the relaxation keeps the starting symmetry unless such an order lowers it. All this is at 0 K, for perfectly ordered crystals, without zero-point energy, spin–orbit coupling, a Hubbard U or long-range dispersion forces. VASP gives the energies, forces and stresses, and our own optimiser moves the atoms and the cell, with the stress corrected for the finite cutoff."}, "caution": "Some of these results are doubtful; see the notes after them.", "structure": {"cell": {"a": 4.717, "b": 4.876, "c": 5.872, "alpha": 87.82, "beta": 82.16, "gamma": 86.95}, "sites": [["Cu", "2i", 0.0058, 0.2486, 0.3435], ["W", "2i", 0.4794, 0.2547, 0.8279], ["O", "2i", 0.2331, 0.9042, 0.3805], ["O", "2i", 0.2499, 0.4296, 0.6486], ["O", "2i", 0.2835, 0.9479, 0.9107], ["O", "2i", 0.2857, 0.4294, 0.1203]], "relaxed_in": "r²SCAN", "starting_structure": "a measured one from the Crystallography Open Database", "before_relaxation": {"space_group": "P-1", "cell": {"a": 4.71, "b": 4.885, "c": 5.845, "alpha": 88.35, "beta": 82.8, "gamma": 87.49}, "sites": [["Cu", "2i", 0.0065, 0.2445, 0.3392], ["W", "2i", 0.4775, 0.2553, 0.8271], ["O", "2i", 0.2365, 0.9015, 0.3802], ["O", "2i", 0.2527, 0.4255, 0.6433], ["O", "2i", 0.2825, 0.9465, 0.909], ["O", "2i", 0.2845, 0.4271, 0.1222]]}}, "values": {"volume_Å3_per_atom": 11.13, "density_g_per_cm3": 7.74, "formation_energy_eV_per_atom": -1.798, "cohesive_energy_eV_per_atom": 5.65, "band_gap_eV": 1.23, "least_direct_gap_eV": 1.31, "magnetic_order": "antiferromagnetic", "net_spin_moment_μB_per_formula_unit": 0.0, "largest_atomic_spin_moment_μB": 0.68}, "measured": ["Measured at an unlisted temperature: a = 4.710 Å, b = 4.885 Å, c = 5.845 Å, α = 88.35°, β = 82.80° and γ = 87.49° (Schofield et al., Acta Crystallographica B, 1997; COD 2101692). The relaxed volume is 0.2% larger. In the measured cell, the relaxed fractional coordinates put every atom within 0.04 Å of its measured place."], "notes_on_the_results": {"notes": ["Relaxed CuWO₄: space group P-1, 12 atoms in the primitive cell, 11.13 Å³ per atom, 7.74 g/cm³", "Neighbours: Cu has 6 O (4 at 1.93 to 1.99 and 2 at 2.41 to 2.47 Å) [CuO₆ octahedron, uneven bonds, angles 80 to 100°]. W has 6 O at 1.78 to 2.19 Å [WO₆ octahedron, uneven bonds, angles 74 to 103°]. O1 has 1 W at 1.86 Å and 2 Cu at 1.97 and 1.99 Å. O2 has 1 W at 1.78 Å and 2 Cu at 1.93 and 2.47 Å. O3 has 2 W at 1.82 and 2.19 Å and 1 Cu at 2.41 Å. O4 has 1 Cu at 1.95 Å and 2 W at 2.00 and 2.03 Å. The shortest Cu–Cu distance is 2.98 Å, W–W 3.16 Å and Cu–W 3.44 Å.", "Formation energy: −1.798 eV per atom, from fcc Cu (space group Fm-3m), bcc W (space group Im-3m) and O₂ molecules.", "Magnetism: antiferromagnetic, with no net moment. Spins are opposed in all of the Cu–Cu pairs at 2.98 Å and in none at 3.11 Å. The spins form alternating (1 −1 2) layers, 2.3 Å apart. The moments within atomic spheres, whose radii are about 0.4 of each atom's shortest bond and so grow with it, are Cu ±0.68, O2 ±0.05, O4 ±0.05 μB.", "This is the lowest state found from 17 collinear starts. On the structure relaxed from parallel spins, rougher runs with fewer k-points give the states these energies in meV per Cu, by the share of Cu–Cu pairs that are opposed: none at 2.97 Å, none at 3.11 Å, none at 4.66 Å and all at 4.72 Å, −16.0; none at 2.97 Å, all at 3.11 Å, all at 4.66 Å and none at 4.72 Å, −15.5; this order (all at 2.97 Å, none at 3.11 Å, none at 4.66 Å and all at 4.72 Å), −15.4; all at 2.97 Å, all at 3.11 Å, all at 4.66 Å and none at 4.72 Å, −11.1; parallel, 0. With each relaxed and with the full k-points, this state lies 14.6 meV per Cu below parallel spins. The order that is lowest in the list has no final run to set against this one, so the pattern of the opposed spins is in doubt. The list leaves out further states, from −10.5 up.", "Band gap (r²SCAN): 1.23 eV, indirect. The least direct gap is 1.31 eV. That is in the zone of the magnetic cell, which is twice as large as the crystal's primitive cell and folds its bands."], "on_the_method": {"caveats": ["The order that is lowest in the list has no final run to set against this one, so the pattern of the opposed spins is in doubt."]}}, "run_times": {"this_calculation": ["VASP, r²SCAN single point, 9 runs (12 atoms, light settings): from 2.4 min (40 k-points, spin-polarised) to 5.2 min (80 k-points, spin-polarised) on 4 vCPUs (Intel Xeon), summing to 35 min.", "VASP, r²SCAN single point, 18 runs (spin-polarised): from 3.2 min (24 atoms, 36 k-points, light settings) to 13 min (24 atoms, 84 k-points) on 16 vCPUs, summing to 93 min.", "The learned potential PET-OMat, finite-difference Hessian to precondition DFT's relaxation, 2 runs: 11 s (12 atoms) and 13 s (24 atoms) on 4 vCPUs (AMD EPYC).", "VASP, r²SCAN relaxation, 2 runs (spin-polarised): 12 min (24 atoms, 3×3×3 k-mesh, 2 steps) and 15 min (12 atoms, 72 k-points, 9 steps) on 16 vCPUs (AMD EPYC).", "VASP, r²SCAN single point with band energies (24 atoms, 84 k-points, bands at 246 k-points, spin-polarised): 17 min on 32 vCPUs (Intel Xeon).", "Together these used 43 vCPU-hours."]}}